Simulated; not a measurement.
{"formula": "Be2PN3", "space_group": "Cmc2_1", "property": "point defect", "of": {"defect": "interstitial H"}, "method": {"name": "r²SCAN supercell at one k-point, searched from several starting structures in PBEsol, corrected for its size, and set against HSE06's band edges", "program": "VASP 6.6.1, with our DFT code for the band edges and the permittivity, and pydefect 0.10.1 for the correction", "known_error": "Hydrogen's levels were 0.07 eV from measured ones on average in eight semiconductors, though in wide gaps it came out deep where a shallow state is also seen; formation energies were 0.5 eV off for Schottky and Frenkel pairs, nearly all in halides, and a like calculation of neutral oxygen vacancies was 0.8 eV off."}, "notes": ["Charges from +1 to −1 were calculated, in a supercell of 96 atoms whose images lie 9.7 Å apart. There, at one mean-value k-point, away from Γ, VASP relaxed twelve defect structures with PBEsol, and then, with r²SCAN, the best at each charge that the defect held. A relaxation stops, often at its first step in the second functional, once it is predicted to gain under 4 meV more in the first or 8 meV in the second, and that gain is counted. One that runs out of steps may have up to 50 meV left. The size correction (after Kumagai and Oba) uses a static permittivity of 8.3 to 9.4 by axis.", "Only its likeliest places were calculated, so a lower one may have been missed. Only the nearest neighbours are listed, so longer bonds may be left out. HSE06 often makes so wide a gap too narrow, by a few tenths of an eV or, in the widest, by over 2 eV, so levels may lie further from one edge or both than is given, and one just inside the true gap may be missed. The edges' error also passes into the formation energies of charged states, and of those with a shallow or localised carrier.", "The remaining notes are on the crystal's structure and ground state.", "The gap in r²SCAN is typically 20 to 30% too narrow, by our tests."], "values": {"host_band_gap_eV": 6.33, "stable_charges": [1, -1], "transition_levels": [{"charges": "+1/-1", "above_valence_band_eV": 4.04, "below_conduction_band_eV": 2.28}], "formation_energy_with_fermi_level_at_valence_band_top_eV": {"+1": -0.82, "-1": 7.27}, "formation_energy_with_fermi_level_in_mid_gap_eV": 2.35, "growth_for_these_energies": {"favours_the_defect": "most", "chemical_potentials_from_elements_at_0_K_eV": {"H": -0.71}, "in_equilibrium_with": ["H₂ gas at 1000 K and 1 bar"]}}, "structure": {"cell": {"a": 8.428, "b": 4.873, "c": 4.564}, "sites": [["Be", "8b", 0.1714, 0.1613, 0], ["P", "4a", 0, 0.3236, 0.484], ["N", "4a", 0, 0.3509, 0.8554], ["N", "8b", 0.16, 0.1733, 0.3794]], "relaxed_in": "r²SCAN", "starting_structure": "a calculated one, made by putting other elements into a structure from the Materials Project or the Crystallography Open Database and relaxing it with the learned potential PET-OMat"}, "ground_state": {"method": "r²SCAN", "program": "our DFT code", "energy_above_hull_meV_per_atom": 0, "magnetic_order": "none"}, "notes_on_the_results": {"notes": ["Aligned by the mean electrostatic potential, HSE06's valence-band top lies 0.71 eV below r²SCAN's, and its conduction-band bottom 0.08 eV above r²SCAN's, whose gap is 5.53 eV with the supercell's settings. Unless it is said below, a deep level stays put while those edges move, so its depth changes by that edge's shift.", "The level (+1/−1) takes more than one electron at once (negative U), and there the charge 0 lies 1.19 eV higher.", "At a charge of +1, it has 1 N at 1.02 Å, and one Be atom has moved 0.9 Å away from it. At a charge of −1, it has 1 P at 1.36 Å.", "With the Fermi level at the valence-band top, the formation energy is 4.42 eV at a charge of 0. By these runs that charge is never stable.", "H₂ is taken as no richer than at 1000 K and 1 bar, and all else is at 0 K. With the Fermi level less than 0.82 eV above the valence-band top its energy is below zero, so it would form until it had pushed the Fermi level back."]}, "run_times": {"this_property": ["Our DFT code, r²SCAN single point (12 atoms, 90 k-points): 3 s on 4 vCPUs (AMD EPYC 9R45).", "Our DFT code, HSE06 single point with band energies (12 atoms, 64 k-points, bands at 4 k-points): 15 s on 16 vCPUs (AMD EPYC).", "Our DFT code, r²SCAN single point with band energies (12 atoms, 216 k-points, bands at 4 k-points): 4 s on 4 vCPUs (AMD EPYC 9R45).", "Our DFT code, r²SCAN DFPT Γ-point phonons, permittivity and Born charges with their ground state (12 atoms, 90 k-points, further k-points of its own for the field's response): 14 s on 16 vCPUs (AMD EPYC).", "pydefect, finite-size charge corrections, 12 runs: 2 s each on 4 vCPUs (Intel Xeon), summing to 24 s.", "Its runs, timed or not, include those on the perfect crystal, and any on an element, but not those behind its hull of competing phases."]}}